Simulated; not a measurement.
{"formula": "YAlSe3", "space_group": "Pm", "property": "shifts of the vibrations at Γ with pressure", "method": {"name": "harmonic modes at Γ, from force constants by displacements in r²SCAN+rVV10, in cells with 2% less and more volume, with the shape and atoms relaxed", "program": "The DFT code, with our own scripts for the modes and their slopes", "known_error": "In our tests on 14 insulators without moments, half of 62 measured slopes, all under 10 cm⁻¹ per GPa, were met within 0.4, and nine in ten within 1.1."}, "notes": ["A Grüneisen parameter is −d ln ν/d ln V, and a slope is that times the frequency over the bulk modulus, both at zero pressure and 0 K.", "Under 50 cm⁻¹ neither a Grüneisen parameter nor a slope counts as a value, since a small error in the forces can change them much.", "In our tests, two codes' Grüneisen parameters differed by up to 0.15 for lines above 170 cm⁻¹, and mostly by up to 0.4 for those from 90 to 150, and none under 90 was compared. For a line near 90 cm⁻¹ that pressure softens fast, they were −5.9 and −4.4.", "Polar modes are taken at their transverse frequencies.", "The cell's angles change too, so the axes' changes needn't add up to the volume's.", "The remaining notes are on the crystal's structure and ground state.", "The gap in r²SCAN+rVV10 is typically 20 to 30% too narrow, by our tests."], "structure": {"cell": {"a": 7.256, "b": 3.887, "c": 10.224, "beta": 105.87}, "sites": [["Y", "1a", 0, 0, 0], ["Y", "1a", 0.0009, 0, 0.3758], ["Al", "1b", 0.2121, 0.5, 0.6527], ["Al", "1b", 0.5685, 0.5, 0.0159], ["Se", "1a", 0.3619, 0, 0.5849], ["Se", "1a", 0.6326, 0, 0.1611], ["Se", "1b", 0.127, 0.5, 0.2147], ["Se", "1b", 0.2325, 0.5, 0.8936], ["Se", "1b", 0.7407, 0.5, 0.8547], ["Se", "1b", 0.8812, 0.5, 0.5307]], "relaxed_in": "r²SCAN+rVV10", "starting_structure": "a calculated one from the Alexandria database"}, "values": {"highest_mode_slope_cm-1_per_GPa": 8.8, "highest_mode_gruneisen_parameter": 0.65, "least_gruneisen_parameter_of_modes_from_50_cm-1": -0.2, "modes": [{"frequency_cm-1": 34, "symmetry": "A′", "allowed_in": "Raman and infrared", "gruneisen_parameter": null, "slope_cm-1_per_GPa": null, "kinetic_energy_and_motion": "Se 73%, Y 22%"}, {"frequency_cm-1": 50, "symmetry": "A′", "allowed_in": "Raman and infrared", "gruneisen_parameter": null, "slope_cm-1_per_GPa": null, "kinetic_energy_and_motion": "Se 61%, Y 29%"}, {"frequency_cm-1": 61, "symmetry": "A″", "allowed_in": "Raman and infrared", "gruneisen_parameter": 0.2, "slope_cm-1_per_GPa": 0.5, "kinetic_energy_and_motion": "Se 65%, Y 25%"}, {"frequency_cm-1": 68, "symmetry": "A′", "allowed_in": "Raman and infrared", "gruneisen_parameter": 0.8, "slope_cm-1_per_GPa": 1.9, "kinetic_energy_and_motion": "Se 76%, Y 17%"}, {"frequency_cm-1": 85, "symmetry": "A′", "allowed_in": "Raman and infrared", "gruneisen_parameter": 0.1, "slope_cm-1_per_GPa": 0.3, "kinetic_energy_and_motion": "Se 75%, Y 18%"}, {"frequency_cm-1": 92, "symmetry": "A″", "allowed_in": "Raman and infrared", "gruneisen_parameter": -0.2, "slope_cm-1_per_GPa": -0.6, "kinetic_energy_and_motion": "Se 65%, Y 20%, Al 15%"}, {"frequency_cm-1": 94, "symmetry": "A″", "allowed_in": "Raman and infrared", "gruneisen_parameter": 0.8, "slope_cm-1_per_GPa": 2.4, "kinetic_energy_and_motion": "Se 78%"}, {"frequency_cm-1": 110, "symmetry": "A″", "allowed_in": "Raman and infrared", "gruneisen_parameter": 0.4, "slope_cm-1_per_GPa": 1.3, "kinetic_energy_and_motion": "Se 91%"}, {"frequency_cm-1": 118, "symmetry": "A′", "allowed_in": "Raman and infrared", "gruneisen_parameter": 0.7, "slope_cm-1_per_GPa": 2.8, "kinetic_energy_and_motion": "Se 90%"}, {"frequency_cm-1": 129, "symmetry": "A′", "allowed_in": "Raman and infrared", "gruneisen_parameter": 0.5, "slope_cm-1_per_GPa": 2.2, "kinetic_energy_and_motion": "Se 88%"}, {"frequency_cm-1": 140, "symmetry": "A″", "allowed_in": "Raman and infrared", "gruneisen_parameter": 0.7, "slope_cm-1_per_GPa": 3.3, "kinetic_energy_and_motion": "Se 98%"}, {"frequency_cm-1": 143, "symmetry": "A′", "allowed_in": "Raman and infrared", "gruneisen_parameter": 0.5, "slope_cm-1_per_GPa": 2.5, "kinetic_energy_and_motion": "Se 67%, Y 29%"}, {"frequency_cm-1": 151, "symmetry": "A′", "allowed_in": "Raman and infrared", "gruneisen_parameter": 1.1, "slope_cm-1_per_GPa": 5.2, "kinetic_energy_and_motion": "Se 55%, Y 42%"}, {"frequency_cm-1": 163, "symmetry": "A″", "allowed_in": "Raman and infrared", "gruneisen_parameter": 0.7, "slope_cm-1_per_GPa": 3.9, "kinetic_energy_and_motion": "Y 54%, Se 46%"}, {"frequency_cm-1": 170, "symmetry": "A″", "allowed_in": "Raman and infrared", "gruneisen_parameter": 1.02, "slope_cm-1_per_GPa": 5.6, "kinetic_energy_and_motion": "Y 56%, Se 44%"}, {"frequency_cm-1": 172, "symmetry": "A′", "allowed_in": "Raman and infrared", "gruneisen_parameter": 0.66, "slope_cm-1_per_GPa": 3.6, "kinetic_energy_and_motion": "Se 76%, Y 20%"}, {"frequency_cm-1": 183, "symmetry": "A′", "allowed_in": "Raman and infrared", "gruneisen_parameter": 0.9, "slope_cm-1_per_GPa": 5.3, "kinetic_energy_and_motion": "Se 67%, Y 32%"}, {"frequency_cm-1": 195, "symmetry": "A′", "allowed_in": "Raman and infrared", "gruneisen_parameter": 0.78, "slope_cm-1_per_GPa": 4.9, "kinetic_energy_and_motion": "Se 96%"}, {"frequency_cm-1": 197, "symmetry": "A′", "allowed_in": "Raman and infrared", "gruneisen_parameter": 0.73, "slope_cm-1_per_GPa": 4.7, "kinetic_energy_and_motion": "Se 62%, Y 37%"}, {"frequency_cm-1": 209, "symmetry": "A′", "allowed_in": "Raman and infrared", "gruneisen_parameter": 0.67, "slope_cm-1_per_GPa": 4.5, "kinetic_energy_and_motion": "Se 75%, Y 23%"}, {"frequency_cm-1": 226, "symmetry": "A′", "allowed_in": "Raman and infrared", "gruneisen_parameter": 0.61, "slope_cm-1_per_GPa": 4.5, "kinetic_energy_and_motion": "Y 59%, Se 38%"}, {"frequency_cm-1": 311, "symmetry": "A″", "allowed_in": "Raman and infrared", "gruneisen_parameter": 0.63, "slope_cm-1_per_GPa": 6.3, "kinetic_energy_and_motion": "Al 78%, Se 22%; stretches Al–Se"}, {"frequency_cm-1": 317, "symmetry": "A″", "allowed_in": "Raman and infrared", "gruneisen_parameter": 0.6, "slope_cm-1_per_GPa": 6.1, "kinetic_energy_and_motion": "Al 76%, Se 24%; stretches Al–Se"}, {"frequency_cm-1": 350, "symmetry": "A′", "allowed_in": "Raman and infrared", "gruneisen_parameter": 0.6, "slope_cm-1_per_GPa": 6.7, "kinetic_energy_and_motion": "Al 78%, Se 19%; stretches Al–Se"}, {"frequency_cm-1": 366, "symmetry": "A′", "allowed_in": "Raman and infrared", "gruneisen_parameter": -0.11, "slope_cm-1_per_GPa": -1.3, "kinetic_energy_and_motion": "Al 80%, Se 17%; stretches Al–Se"}, {"frequency_cm-1": 387, "symmetry": "A′", "allowed_in": "Raman and infrared", "gruneisen_parameter": 0.69, "slope_cm-1_per_GPa": 8.6, "kinetic_energy_and_motion": "Al 85%; stretches Al–Se"}, {"frequency_cm-1": 419, "symmetry": "A′", "allowed_in": "Raman and infrared", "gruneisen_parameter": 0.65, "slope_cm-1_per_GPa": 8.8, "kinetic_energy_and_motion": "Al 82%, Se 17%; stretches Al–Se"}], "bulk_modulus_GPa": 31, "percent_change_of_axes_for_1_percent_of_volume": {"a": 0.52, "b": 0.21, "c": 0.36}}, "ground_state": {"method": "r²SCAN+rVV10", "program": "dft", "energy_above_hull_meV_per_atom": 25, "magnetic_order": "none"}, "notes_on_the_results": {"notes": ["A separate calculation of its harmonic spectrum, by frozen waves, found no imaginary mode at its own wavevectors."]}, "run_times": {"this_property": ["r²SCAN+rVV10 relaxation in a fixed cell, 9 runs (10 atoms, 140 k-points): from 27 s (5 steps) to 55 s (6 steps) on 16 vCPUs (AMD EPYC), summing to 5.5 min.", "r²SCAN+rVV10 finite-difference Γ-point phonons with their ground state, 3 runs (10 atoms, 60 k-points): 88 s to 3.8 min each on 16 vCPUs, summing to 9.0 min.", "Together these used 3.9 vCPU-hours."]}}